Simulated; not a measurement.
{"formula": "CaRh2IrC", "space_group": "P4/mmm", "property": "optical response and colour of a metal", "method": {"name": "r²SCAN", "program": "dft", "known_error": "In our tests on 21 metals, its reflectance near 633 nm missed the measured one by 4 percentage points in the median, but by 19 to 28 in copper, TiN and AuAl₂, and in an earlier test by 38 in VN."}, "notes": ["The spectrum is that of independent particles, without local fields or spin–orbit coupling. The free electrons' damping isn't calculated, but taken as 0.1 eV. The transitions between bands are smeared by 0.1 eV, and their lifetimes, which would smooth peaks and dips, are left out.", "A reflectance is a flat surface's at normal incidence, and the colour is that of its mirror reflection in daylight. They and ε are means over polarisations. The film is free-standing and has that mean ε, and the sunlight is AM1.5G. The sphere is far smaller than the wavelength, and a value for a range is a mean over photon energy.", "These are the figures of the magnetic order that is given, and can change much with that order. The plasma energy and colour can be far off if the moments are false.", "The lowest plasmon is taken as the first energy at which ε₁ rises through zero with an ε₂ under 2, or under 5 if that zero is sharp. The strongest peak of energy loss can lie far higher. Over 8 eV ε₁ often grazes zero, so the plasmon can be many eV wide, and another zero could have counted. Its energy hasn't been tested against measurement."], "caution": "The crystal's structure or ground state is in some doubt; see the notes after the results.", "values": {"unscreened_plasma_energy_of_free_electrons_eV": 4.36, "least_unscreened_plasma_energy_over_polarisations_eV": 4.12, "polarisation_of_plasmon_and_onset": "none, as they are those of the mean ε", "lowest_plasmon_eV": 13.28, "interband_onset_eV": null, "reflectance_percent": {"450 nm": 53, "550 nm": 56, "633 nm": 58, "650 nm": 58}, "permittivity_at_633_nm": {"ε1": -0.05, "ε2": 25}, "interband_ε2": {"0.5 eV": 19, "0.75 eV": 25, "1 eV": 21, "1.25 eV": 24, "1.5 eV": 24, "2 eV": 24, "3 eV": 12, "5 eV": 6.0}, "plasmonic_quality_−ε1/ε2_at_633_nm": 0.0, "colour_CIELAB": {"L*": 80, "a*": 2, "b*": 4, "C*": 4}, "sunlight_absorbed_by_an_opaque_piece_percent": 44, "daylight_through_a_10_nm_film_percent": 22, "width_of_hyperbolic_range_eV": 0.0, "absorption_of_a_small_sphere_in_water_um2_per_um3": {"400 to 700 nm": 15, "700 to 1350 nm": 4.8}, "mean_interband_ε2_from_800_to_2500_nm": 23}, "structure": {"cell": {"a": 4.185, "c": 4.061}, "sites": [["Ca", "1a", 0, 0, 0], ["Rh", "2e", 0, 0.5, 0.5], ["Ir", "1c", 0.5, 0.5, 0], ["C", "1d", 0.5, 0.5, 0.5]], "relaxed_in": "r²SCAN", "starting_structure": "a calculated one from the Alexandria database"}, "ground_state": {"method": "r²SCAN", "program": "dft", "energy_above_hull_meV_per_atom": 84, "magnetic_order": "ferromagnetic", "kind_of_order_is_decided_in_this_method": false}, "notes_on_the_results": {"notes": ["The free electrons' plasma energy is 4.36 eV (4.5 across c and 4.1 along c). The mean ε₁ first rises through zero at 0.91 eV, but with an ε₂ of 23 that is too damped to count as a plasmon. The lowest zero that is sharp, or has little loss, is the plasmon at 13.28 eV.", "Up to 8 eV, the mean ε₂ of the transitions between bands has local peaks of 28 at 1.8 eV and 7.7 at 5.6 eV. It is already over 1 at 0.3 eV, the lowest energy that is looked at, so no onset is given. A clear window, in which it stays under 1 just above the plasmon, is looked for only where the plasmon lies under 5 eV.", "At 633 nm, by axis, ε is −5.0 + 26i across c and 9.9 + 24i along c. Depending on the polarisation, it reflects 62% across c and 52% along c, a contrast of 9 points by the unrounded values.", "Between 0.5 and 5 eV, a small sphere of it in water absorbs with its most prominent peak at 4.71 eV, where its cross-section for each volume is 64 μm² per μm³ and ε is −0.91 + 5.2i for the polarisation that absorbs most. The sphere's plasmon needs ε₁ near −3.5 and a small ε₂.", "From 1.77 eV to 2.66 eV, ε₁ is negative for one polarisation and positive for another, and that is the widest of several such stretches. But to count as hyperbolic it has to be larger in size than ε₂ in both, and no such range is 0.05 eV wide. Within that stretch it comes nearest at 2.08 eV, where ε is −6.4 + 21i across c and 7.5 + 25i along c.", "The remaining notes are on the crystal's structure and ground state.", "The magnetic order is undecided, since the lowest states are too close to rank with confidence. DFT often gives a metal weak moments that the real one lacks, so this one's may not be real."]}, "run_times": {"this_property": ["r²SCAN single point with independent-particle optics (5 atoms, 1,152 k-points, 288-point k-mesh for the optics, 76 bands, k·p interpolation between the k-points, spin-polarised): 2.4 min on 4 vCPUs (Intel Xeon)."]}}